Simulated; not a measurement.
{"formula": "C10H13O11Pr", "space_group": "P-1", "property": "surface energy and band edges", "of": {"face": "(1 0 0)", "termination": "H (out of CH2O2), with H (out of 3 H) at 0.35 Å, 2 O at 0.61 Å, half a plane of O at 0.77 Å, 2 H (out of 3 H) at 1.16 Å, H at 1.32 Å, CHO2 (out of CH2O2) at 1.64 Å and O at 2.40 Å beneath it as cut"}, "method": {"name": "r²SCAN+rVV10 on a slab, with HSE06 for the band edges that are marked so", "program": "our DFT code", "known_error": "In our tests on ten faces, ionisation energies were on average 0.4 eV off in HSE06 and 0.8 in r²SCAN, and up to 1.1 and 1.7 too low (MgO), and seven faces' affinities 0.3 and 0.4 eV off on average, and up to 0.9 and 1.2; the surface energy is untested."}, "notes": ["The band edges are the crystal's own, and leave out the face's states in the gap.", "Layers, chains or molecules can stay where the learned potential left them, with forces under the limit, so the outer atoms' moves are unsure.", "The cut isn't flat, but goes round some atoms.", "The cut breaks 4.8 Pr–O (2.56 to 2.76 Å) bonds per nm², besides 4.8 H···O (1.71 to 1.82 Å) hydrogen bonds, for the two new faces together.", "The band edges leave out the 4f levels of Pr, which may really lie in the gap and set the ionisation energy or the affinity.", "The slab is bare and stoichiometric. A learned potential (PET-OMat) chose its cut and starting positions, from which r²SCAN+rVV10 relaxed it, with its middle held. A reconstruction may have been missed.", "The remaining notes are on the crystal's structure and ground state.", "Pr is calculated as trivalent, with its 4f electrons held in the core, so their moment and levels are left out. Its PAW file is pslibrary's, regenerated with an added f projector that was set by agreement with VASP.", "Pr's filled 4f level can really lie above the anions' bands, and narrow the gap greatly.", "The gap in r²SCAN+rVV10 is usually too narrow, unless a real 4f level lies inside it."], "caution": "Some of these results are doubtful; see the notes after them.", "values": {"surface_energy_J_per_m2": 0.38, "ionisation_energy_eV": 7.0, "electron_affinity_eV": 3.52, "ionisation_energy_hse06_eV": 7.5, "electron_affinity_hse06_eV": 3.21, "gap_at_face_eV": 3.32, "filled_surface_states_above_valence_top_eV": 0.15, "tensile_surface_stress_averaged_over_directions_N_per_m": 0.2, "outer_atoms_move_out_from_slab_middle_A": {"H": -0.27}}, "structure": {"cell": {"a": 8.915, "b": 8.886, "c": 9.7, "alpha": 73.31, "beta": 68.99, "gamma": 68.52}, "sites": [["Pr", "2i", 0.2239, 0.0392, 0.0319], ["H", "2i", 0.0424, 0.8833, 0.3457], ["H", "2i", 0.0601, 0.3693, 0.2705], ["H", "2i", 0.0506, 0.4673, 0.8], ["H", "2i", 0.0709, 0.5838, 0.3631], ["H", "2i", 0.0947, 0.0331, 0.7342], ["H", "2i", 0.1102, 0.5864, 0.5077], ["H", "2i", 0.2509, 0.1333, 0.4961], ["H", "2i", 0.2811, 0.5249, 0.0952], ["H", "2i", 0.2762, 0.7121, 0.2732], ["H", "2i", 0.2892, 0.4763, 0.9273], ["H", "2i", 0.2996, 0.5936, 0.7053], ["H", "2i", 0.4535, 0.7528, 0.1969], ["H", "2i", 0.4211, 0.6609, 0.4351], ["C", "2i", 0.1108, 0.7087, 0.9832], ["C", "2i", 0.2769, 0.5756, 0.9794], ["C", "2i", 0.3288, 0.1952, 0.714], ["C", "2i", 0.3476, 0.195, 0.4523], ["C", "2i", 0.3621, 0.1718, 0.2002], ["C", "2i", 0.4038, 0.2348, 0.5504], ["C", "2i", 0.3978, 0.6531, 0.6632], ["C", "2i", 0.4165, 0.2299, 0.2985], ["C", "2i", 0.4588, 0.6886, 0.7603], ["C", "2i", 0.4672, 0.6913, 0.5095], ["O", "2i", -0.0025, 1.0171, 0.7218], ["O", "2i", 0.016, 0.3285, 0.0066], ["O", "2i", 0.0198, 0.523, 0.7076], ["O", "2i", 0.1046, 0.854, 0.9791], ["O", "2i", 0.1183, 0.6398, 0.4032], ["O", "2i", 0.2072, 0.1922, 0.2258], ["O", "2i", 0.2331, 0.1034, 0.7636], ["O", "2i", 0.339, 0.7785, 0.1893], ["O", "2i", 0.3596, 0.2492, 0.8055], ["O", "2i", 0.413, 0.644, 0.9107], ["O", "2i", 0.4693, 0.0958, 0.0971]], "relaxed_in": "r²SCAN+rVV10", "starting_structure": "a measured one from the Crystallography Open Database", "slab": {"atoms": 210, "thickness_A": 23.9, "surface_cell": {"a": 8.89, "b": 9.7, "gamma": 73.3}}}, "ground_state": {"method": "r²SCAN+rVV10", "program": "our DFT code", "energy_above_hull_meV_per_atom": 122, "magnetic_order_without_4f_moments": "none"}, "notes_on_the_results": {"notes": ["Relaxing moves O atoms by up to 1.3 Å, so the values are of a face that has rearranged, and may no longer end as it was cut."]}, "run_times": {"this_property": ["The learned potential PET-OMat, first guess at the structure, which DFT may not use (70 atoms): 22 s on 4 vCPUs (Intel Xeon).", "The learned potential PET-OMat, screening and relaxations of candidate slabs, 6 runs: from 12 s (at most 128 atoms) to 26 min (at most 200 atoms, 8 faces) on 16 vCPUs, summing to 45 min.", "Our DFT code, r²SCAN+rVV10 relaxation in a fixed cell, 6 runs (4 k-points, cell with vacuum): from 64 s (140 atoms, 10 steps) to 1.9 min (210 atoms, 13 steps) on 16 vCPUs, summing to 9.3 min.", "Our DFT code, r²SCAN+rVV10 single point, 12 runs: from 12 s (70 atoms, 3×3×3 k-mesh) to 78 s (210 atoms, 4 k-points, cell with vacuum) on 16 vCPUs, summing to 7.7 min.", "Our DFT code, r²SCAN+rVV10 single point with band energies, 4 runs: from 8 s (70 atoms, 12 k-points, bands at 1 k-point) to 98 s (210 atoms, 9 k-points, bands at 17 k-points, cell with vacuum) on 16 vCPUs (AMD EPYC), summing to 4.5 min.", "Our DFT code, HSE06 single point, 4 runs: from 2.8 min (70 atoms, 12 k-points) to 79 min (140 atoms, 4 k-points, cell with vacuum) on 32 vCPUs (AMD EPYC), summing to 3.6 h.", "Together these used 133 vCPU-hours.", "These runs were for 3 cuts of its faces together."]}}